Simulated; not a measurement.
{"material": "amorphous Sb₂₈Se₇₂", "nominal_atomic_percent": {"Sb": 28.0, "Se": 72.0}, "how_its_cells_were_made": "A learned potential (a NEP) cooled 6 melts of about 100 atoms (starting temperature 1200 K) at 0.7 K/ps, under 0.3 GPa, and another, PET-MAD, annealed them. VASP, in r²SCAN+rVV10 without spin, then relaxed each glass's atoms and volume at 0 K. The melts were cooled under a load, which was chosen to bring six trial glasses near their measured densities. So fast a quench leaves more disorder than a real glass has, and the composition may really crystallise or unmix.", "cell": "Number 6 of 6. One cell's values scatter about the glass's.", "atoms_in_the_cell": {"Sb": 28, "Se": 72}, "structure": {"method": "A learned potential's quench, last relaxed in r²SCAN+rVV10 by our DFT code.", "cubic_cell_side_angstrom": 14.369, "positions_angstrom": {"Sb": [[1.52, 11.38, 3.55], [9.68, 1.34, 9.13], [8.67, 2.49, 12.58], [8.49, 11.97, 12.1], [5.57, 1.61, 7.63], [13.66, 12.51, 6.52], [13.25, 11.29, 0.47], [2.18, 0.56, 8.56], [3.34, 6.17, 14.07], [3.99, 9.71, 6.22], [6.61, 1.84, 3.33], [7.4, 9.29, 8.35], [0.92, 8.99, 11.98], [11.61, 9.68, 5.56], [11.95, 3.45, 0.13], [4.84, 5.92, 6.78], [2.73, 2.87, 5.21], [8.53, 5.08, 8.73], [9.58, 10.57, 1.07], [0.05, 7.32, 1.14], [5.62, 14.28, 12.08], [5.24, 11.5, 3.08], [4.05, 8.33, 10.24], [9.34, 13.08, 3.68], [14.04, 0.24, 11.43], [0.17, 5.7, 8.76], [10.62, 11.48, 9.16], [11.59, 5.02, 10.78]], "Se": [[3.28, 13.12, 2.65], [5.07, 4.43, 10.81], [9.17, 6.99, 5.35], [1.81, 11.73, 11.47], [8.72, 10.54, 3.53], [6.31, 5.06, 12.68], [2.11, 1.36, 10.95], [11.54, 13.04, 12.07], [10.97, 1.92, 11.57], [6.89, 8.67, 0.8], [5.29, 2.39, 0.23], [0.22, 12.53, 9.85], [2.24, 6.42, 2.11], [0.58, 5.32, 5.26], [4.13, 0.37, 14.17], [9.59, 11.15, 6.83], [11.77, 9.33, 1.6], [0.28, 0.46, 5.47], [5.94, 8.0, 5.66], [1.06, 12.9, 13.37], [2.72, 3.13, 7.81], [6.31, 7.08, 9.29], [3.54, 3.82, 0.95], [7.88, 0.37, 6.9], [12.11, 10.78, 12.56], [13.06, 4.5, 2.32], [8.57, 7.43, 14.06], [10.06, 5.01, 4.43], [8.56, 1.79, 5.12], [11.51, 6.14, 2.88], [10.42, 3.52, 7.8], [7.02, 4.47, 6.71], [11.78, 13.97, 7.94], [13.08, 10.12, 7.69], [10.45, 13.03, 1.3], [8.36, 4.56, 1.07], [1.71, 8.81, 9.34], [11.66, 5.73, 13.3], [14.37, 2.75, 13.66], [4.33, 4.78, 4.48], [1.05, 7.58, 5.76], [12.0, 1.03, 3.0], [4.62, 13.87, 8.81], [7.6, 7.1, 11.94], [3.15, 5.75, 10.9], [5.89, 11.74, 12.53], [8.37, 12.96, 9.7], [13.11, 4.88, 6.7], [12.39, 11.91, 4.38], [3.33, 9.5, 3.57], [7.52, 5.83, 2.93], [6.97, 13.73, 2.56], [12.79, 7.25, 9.9], [7.49, 2.35, 10.25], [8.9, 2.48, 2.06], [9.88, 7.15, 7.58], [4.49, 0.87, 5.34], [13.85, 0.11, 1.91], [13.13, 1.29, 8.96], [0.83, 1.94, 1.36], [0.82, 6.34, 13.11], [5.69, 6.93, 1.89], [8.92, 9.54, 10.57], [14.13, 8.78, 4.21], [12.96, 1.96, 5.02], [7.92, 0.16, 13.45], [5.53, 11.72, 5.68], [5.09, 10.47, 9.07], [1.05, 9.73, 0.5], [1.87, 12.05, 6.08], [13.88, 3.82, 10.5], [3.49, 9.16, 12.67]]}}, "density": {"method": "The volume that VASP's r²SCAN+rVV10 gave after the learned potential's quench.", "known_error": "It was about 4% under the measured density in 32 chalcogenide glasses and films.", "g_per_cm3": 5.09}, "thermal_conductivity": {"method": "Calculated by the harmonic theory of Allen and Feldman, in r²SCAN+rVV10 without spin, by our plane-wave PAW DFT code. That relaxed the cell's atoms again at its volume, to 0.003 eV/Å, and found its force constants by perturbation theory, at 300 eV and Γ. They were interpolated to 4×4×4 wavevectors. The long-ranged forces of the Born charges are left out in this cell, where the filled and empty levels at that k-point, which may be a defect's, lie within 0.5 eV, and the levels there are smeared by 0.05 eV. A mode's diffusivity sums its couplings to the others by the heat flux, and we gave that sum's delta function a Gaussian's standard deviation of 0.34 meV, which is four spacings of the lower half of the modes. The modes have Bose–Einstein statistics, and the structure is frozen at every temperature. Anharmonicity, the long free paths of sound waves, any electrons' heat and a film's interfaces are left out.", "known_error": "It usually reads low, and it failed its check on changes. For about 35 chalcogenide glasses and films at room temperature, it gave a median of about 0.75 of the measured value, and 0.6 to 1.15 for eight in ten. Most bulk selenides read about 0.7, as did Ge₂Sb₂Te₅, the best-measured film, while one laboratory's films and two Te-rich glasses mostly read high. It followed the changes among bulk Ge–Ga–Se glasses, but among like tellurides it did worse than assuming none. Other temperatures are unchecked, and many such glasses soften or crystallise below 600 K.", "cautions": ["Some of these results are doubtful; see the notes after them."], "at_300_k_w_per_m_k": 0.159, "along_x_y_and_z_at_300_k_w_per_m_k": [0.164, 0.163, 0.151], "by_temperature_w_per_m_k": {"100 K": 0.147, "150 K": 0.154, "200 K": 0.157, "250 K": 0.158, "300 K": 0.159, "400 K": 0.16, "500 K": 0.16, "600 K": 0.161}, "notes_on_the_results": {"cautions": ["In this cell, some interpolated modes away from Γ are imaginary, and are left out."]}}, "run_times": ["r²SCAN+rVV10 relaxation, perturbation theory and Allen–Feldman sums in our DFT code (100 atoms): 923 s on 16 vCPUs (AMD EPYC)."]}